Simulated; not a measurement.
{"property": "core-level binding energies and their shifts (XPS)", "surface": "bare Rh(111)", "species": "What this step leaves on the surface.", "step": "Ligand's decomposition on a metal, on bare Rh(111): first NH₂ is adsorbed alone; and in this step it breaks at its N–H bond", "equation": "NH₂* → NH* + H*", "notation": "A star marks what is bound to the surface.", "molecules": ["NH₃, ammonia"], "structure_from": "r²SCAN+rVV10 in our DFT code relaxed it, after a search with a learned potential. In that functional the step's energy is -0.22 eV, where a negative one is downhill. That doesn't show that the step occurs, and the product may have lower forms.", "series": ["Core levels after a step on several surfaces: first NH₂ is adsorbed alone; and in this step it breaks at its N–H bond, changing the surface"], "slab": "The slab was cut from the bulk crystal, with 4 atomic layers. The lowest 2 are held at the bulk's places. Here its cell has 64 Rh, N and 2 H in all, on 0.99 nm², which makes 1.01 of the added species per nm².", "definition": "A binding energy is the energy that takes one electron out of that atom's core shell, with the other electrons relaxed and the nuclei held, as in the main line of an X-ray photoelectron spectrum (XPS). It counts from the Fermi level. For a shift from a gas, the clean face's work function is added. A shift is this line less the other, so that a positive one is a higher binding energy. Its initial-state part is the change in the depth of the shell's Kohn–Sham level without a hole, and its final-state part is the rest, which is negative where the hole is better screened. Satellites, multiplets and vibrations are left out.", "method": "Plane-wave PAW DFT in VASP 6.6.1, in r²SCAN, RPBE and PBEsol, all on that one structure, with a cutoff of 450 eV, real-space projectors, Gaussian smearing of 0.15 eV, a Γ-centred 3×3 mesh, and the Coulomb kernel cut off across the vacuum. The PAW files are Rh, N_GW and H. Each energy is the difference of two self-consistent total energies, with and without the hole (ΔSCF). The hole is spherical and has no spin, and the rest of the core is frozen. The runs have no spin. The electron goes to the Fermi level. Our own classical correction, for a charge and its mirror image with the calculated dipole, takes out the repulsion of the hole's periodic images. Charges are Bader's, from critic2, and count the hole's own. They're only a rough guide to a shift, since a hole makes its atom's basin swell, and the border between two atoms of one element moves easily. So a species' gain of Bader electrons overstates what the hole draws from the slab, most of all where its atom is bonded to the surface. A bond here is a distance within about 0.4 Å of the sum of two covalent radii.", "scale": "The calculation gives only differences, so each functional is made to match one measured line of each element, which no shift depends on: N 1s at 405.52 eV in NH3 gas (as given by Jana and Herbert, 2023); Rh 3d5/2 at 307.2 eV from the Fermi level in rhodium (as given by the X-Ray Data Booklet).", "known_errors": "Our lab check was on faces of metals, clean and with atoms or small molecules. r²SCAN missed 19 measured shifts of the substrate's own top atoms by 0.07 eV on average, or 20% of their mean size (RPBE by 0.06 eV and PBEsol by 0.06 eV), and by 0.1 at most, and had the right sign in 15 of the 15 of 0.2 eV or more. It missed 34 binding energies by 0.20 eV on average, or 0.05% (RPBE by 0.26 eV and PBEsol by 0.27 eV), and by 0.7 at most. In a change of those from one species or surface to another it missed by 0.29 eV, or 23% of the changes' mean size. That met our own marks. On the molecules by which we chose the PAW files, r²SCAN's shifts differed on average from those of all-electron PySCF, whose whole core relaxes, by 0.04 eV for N (1%; 8 molecules; 0.02 eV in the final-state part alone). No all-electron calculation has tested the frozen core of Rh. In tests on Al, Cu or Ru, a line moved by 0.02 eV on average and 0.07 at most with the holes twice as far apart, at the same coverage (6 holes, in PBEsol); by 0.01 eV on average and 0.02 at most with a finer k-mesh (6 holes, in PBEsol); by 0.04 eV on average and 0.14 at most with a cutoff of 600 eV and exact projectors (6 holes, in r²SCAN). At the top of a tall species the holes' distance moved one by 0.11 eV. No thicker slab of a metal was tested. No shift of a surface species from a free molecule was checked against measurements, and such a one also has the error of the face's vacuum level. The lines are for this coverage, and include the field of the species in the other cells. In three PBEsol tests outside metals, a quarter of the coverage moved a line by 0.14 to 0.37 eV, or 14 to 27% of the species' change to the vacuum level. A line also depends on its structure: bonds 0.02 Å shorter moved one molecule's Hf 4f by 0.22 eV.", "substrate": {"about": "Its own lines are of a hole in a supercell of 64 atoms of the bulk crystal, at the slab's calculated lattice. The scales' crystals have lattices of their own, so even a pure metal's line can differ a little from the one that sets its scale.", "binding_energy_eV": {"Rh 3d5/2": {"r²SCAN": 307.22, "RPBE": 307.22, "PBEsol": 307.22}}, "clean_face's_work_function_eV": {"r²SCAN": 5.14, "RPBE": 4.97, "PBEsol": 5.29}, "work_function_with_the_species_in_r²SCAN_eV": 4.86}, "lines": [{"line": "N 1s", "atom": "N1", "which_is": "N in NH, bonded to H, and to 3 Rh of the surface", "atoms_like_it_with_itself": 1, "bond_lengths_ang": {"H": [1.02], "surface Rh": [1.97, 1.97, 1.97]}, "height_over_the_clean_face's_outermost_heavy_atom_ang": 1.3, "binding_energy_eV": {"r²SCAN": 397.58, "RPBE": 397.69, "PBEsol": 397.86}, "shifts": [{"from": "free NH3's N bonded to 3 H", "eV": {"r²SCAN": -2.81, "RPBE": -2.86, "PBEsol": -2.37}, "initial-state_part_in_r²SCAN_eV": 2.79, "final-state_part_in_r²SCAN_eV": -5.6}], "in_r²SCAN": {"bader_charge_without_and_with_the_hole_e": [-0.96, -1.08], "species'_gain_of_bader_electrons_with_the_hole": 0.94, "correction_for_the_hole's_images_already_included_eV": 0.0}}, {"line": "Rh 3d5/2", "atom": "Rh2", "which_is": "surface Rh bonded to H and 9 Rh, and to N of the species", "atoms_like_it_with_itself": 1, "bond_lengths_ang": {"H": [1.82], "Rh": "2.69 to 2.76", "species N": [1.97]}, "height_over_the_clean_face's_outermost_heavy_atom_ang": 0.1, "binding_energy_eV": {"r²SCAN": 307.19, "RPBE": 307.17, "PBEsol": 307.15}, "shifts": [{"from": "the substrate's own line", "eV": {"r²SCAN": -0.03, "RPBE": -0.05, "PBEsol": -0.07}, "initial-state_part_in_r²SCAN_eV": -0.2, "final-state_part_in_r²SCAN_eV": 0.17}], "in_r²SCAN": {"bader_charge_without_and_with_the_hole_e": [0.19, 0.05], "correction_for_the_hole's_images_already_included_eV": 0.0}}, {"line": "Rh 3d5/2", "atom": "Rh3", "which_is": "surface Rh bonded to H and 9 Rh", "atoms_like_it_with_itself": 2, "bond_lengths_ang": {"H": [1.86], "Rh": "2.66 to 2.71"}, "height_over_the_clean_face's_outermost_heavy_atom_ang": 0.0, "binding_energy_eV": {"r²SCAN": 306.83, "RPBE": 306.83, "PBEsol": 306.82}, "shifts": [{"from": "the substrate's own line", "eV": {"r²SCAN": -0.39, "RPBE": -0.39, "PBEsol": -0.4}, "initial-state_part_in_r²SCAN_eV": -0.44, "final-state_part_in_r²SCAN_eV": 0.05}], "in_r²SCAN": {"bader_charge_without_and_with_the_hole_e": [-0.02, -0.13], "correction_for_the_hole's_images_already_included_eV": 0.0}}, {"line": "Rh 3d5/2", "atom": "Rh4", "which_is": "surface Rh bonded to 9 Rh, and to N of the species", "atoms_like_it_with_itself": 2, "bond_lengths_ang": {"Rh": "2.65 to 2.74", "species N": [1.97]}, "height_over_the_clean_face's_outermost_heavy_atom_ang": 0.1, "binding_energy_eV": {"r²SCAN": 307.18, "RPBE": 307.15, "PBEsol": 307.14}, "shifts": [{"from": "the substrate's own line", "eV": {"r²SCAN": -0.04, "RPBE": -0.07, "PBEsol": -0.08}, "initial-state_part_in_r²SCAN_eV": -0.18, "final-state_part_in_r²SCAN_eV": 0.14}], "in_r²SCAN": {"bader_charge_without_and_with_the_hole_e": [0.14, 0.01], "correction_for_the_hole's_images_already_included_eV": 0.0}}], "agreement_of_the_functionals": {"shifts_whose_sign_they_agree_on": 2, "shifts_whose_sign_they_disagree_on": 0, "other_shifts_within_0.1_eV_of_zero_in_one_or_more": 2, "their_mean_span": "0.14 eV, or 18% of the shifts' mean size"}, "clean_face's_top_atoms'_binding_energies_in_r²SCAN_eV": ["Rh bonded to 9 Rh, 0.0 Å deep: 306.79", "Rh bonded to 12 Rh, 2.2 Å deep: 307.41"], "structure": {"about": "In Å, with z along the outward normal. The atoms with lines are numbered, and the rest of the species and the slab's nearest atoms follow.", "cell_ang": [[10.714, 0.0, 0.0], [-5.357, 9.279, 0.0], [0.0, 0.0, 19.0]], "atoms": ["N1 0.00 0.00 0.00", "Rh2 0.00 -1.59 -1.17", "Rh3 1.36 -3.91 -1.27", "Rh4 1.36 0.75 -1.21", "H 0.00 0.02 1.02", "H 0.00 -3.16 -0.25", "Rh -1.36 0.75 -1.21", "Rh 2.67 3.05 -1.30", "Rh 4.01 0.73 -1.31", "Rh 4.01 -3.91 -1.30", "Rh 1.34 -5.45 -3.46", "Rh 0.00 -3.12 -3.44", "Rh 2.67 -3.13 -3.46", "Rh 2.68 -6.23 -1.30", "Rh -1.36 -3.91 -1.27", "Rh 2.74 -1.60 -1.30", "Rh 0.00 -6.24 -1.30", "Rh 2.67 1.51 -3.45", "Rh 0.00 3.11 -1.30", "Rh 1.33 -0.81 -3.46", "Rh 0.00 1.51 -3.46", "Rh -2.73 -1.60 -1.30", "Rh -1.33 -0.81 -3.46"]}, "run_times": ["the ground state of a slab in VASP, in PBEsol and then RPBE and then r²SCAN (67 atoms): 1,719 s on 16 vCPUs (AMD EPYC).", "a core hole of a slab in VASP, in PBEsol and then RPBE and then r²SCAN, 4 runs (67 atoms): 1,629 to 2,384 s each on 16 vCPUs (AMD EPYC, Intel Xeon)."]}